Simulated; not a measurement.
{"formula": "Mn", "space_group": "R3c", "property": "magnetic ground state among collinear orders", "method": {"name": "r²SCAN", "program": "dft", "known_error": "On metals of V to Ni other than oxides and halides in our tests, it told rightly whether a magnet has a net moment or is an antiferromagnet in 82 of 96, made strong magnets' net moments 14% too large on average, and gave moments to 13 of 22 that have no magnetic order. Its competing phases and elements may have used any of our builds. Put on one zero, their energies agreed within 0.13 meV per atom in nine of ten, but about one magnetic run in fifty ended in another state."}, "notes": ["The moments are spins alone, and a site's is that within a sphere whose radius is about 0.4 of its atom's shortest bond.", "A label such as Mn1 counts that element's sites, in the structure's order.", "Plain r²SCAN's moments in the antiferromagnetic metals that we tested were about right where the measured ones are large, but 1 to 2 μB too high where those are about 2 μB or less. Plain r²SCAN also gives moments, small or large, to many metals that have no magnetic order.", "r²SCAN's large moments on Mn made several metals' volumes over 5% too large in our tests."], "caution": "Some of these results are doubtful; see the notes after them.", "structure": {"cell": {"a": 6.769, "c": 8.648}, "sites": [["Mn", "6a", 0, 0, 0], ["Mn", "18b", 0.0324, 0.2527, 0.2542]], "relaxed_in": "r²SCAN", "starting_structure": "a calculated one from the Open Quantum Materials Database"}, "values": {"magnetic_order": "antiferromagnetic", "kind_of_order_is_decided_in_this_method": true, "net_moment_μB_per_formula_unit": 0.0, "site_moments_μB": {"Mn1": [3.6, -3.6], "Mn2": [3.43, -3.43]}, "list_of_orders": [{"order": "spins opposed in none of the Mn2–Mn2 pairs at 2.43 Å and all of the Mn1–Mn2 pairs at 2.71 Å", "energy_meV_per_magnetic_atom": -349}, {"order": "the ground state's order (spins opposed in all of the Mn2–Mn2 pairs at 2.43 Å and half of the Mn1–Mn2 pairs at 2.71 Å)", "energy_meV_per_magnetic_atom": -344}, {"order": "spins opposed in 2/3 of the Mn2–Mn2 pairs at 2.43 Å and 2/3 of the Mn1–Mn2 pairs at 2.71 Å", "energy_meV_per_magnetic_atom": -341}, {"order": "parallel spins", "energy_meV_per_magnetic_atom": 0}]}, "ground_state": {"method": "r²SCAN", "program": "dft", "energy_above_hull_meV_per_atom": 64}, "notes_on_the_results": {"notes": ["By their coarse meshes of k-points, the list's energies can be several meV off.", "The crystal's relaxation began in space group Pm-3n with 8 atoms in the primitive cell, and didn't keep that symmetry.", "Another structure of this formula, in space group Im-3m, lies 64 meV per atom below the crystal.", "Spins are opposed in all of the Mn2–Mn2 pairs at 2.44 Å and in all of the Mn1–Mn2 pairs at 2.62 Å.", "This is the lowest state found from 20 collinear starts. The list's distances and energies, per Mn, are from rougher runs with fewer k-points, on one structure from earlier in the search, far from the final one. With the two compared states relaxed and with the full k-points, this state lies 332 meV per Mn below parallel spins. The order that is lowest in the list ends 44 meV per Mn above this one. The list leaves out further states, from −317 up.", "By our own fit to the orders' energies, the couplings compete. So a non-collinear order, which this search leaves out, may be lower."]}}